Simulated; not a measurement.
{"formula": "Ta3N5", "space_group": "Cmcm", "property": "the electronic and static permittivities, Born charges and optical vibrations at Γ", "method": {"name": "the dielectric response, starting from the crystal as relaxed in PBE0", "program": "our DFT code", "run_in": "PBE0", "as_run": ["Our DFT code calculated the response to a field and the vibrations at Γ by perturbation theory in PBE0, for the relaxed crystal. The force constants come from a coarser k-mesh than usual, and are corrected by the change that r²SCAN shows between the two."], "by_quantity": ["birefringence: PBE0, of the electrons alone, at long wavelengths; in size", "refractive index: PBE0, of the electrons alone, at long wavelengths"], "in_general": "Perturbation theory gives the electronic permittivity and, except in most magnets, the Born charges. Where it can't take the ground state's functional, another stands in. Harmonic vibrations give the ions' part. Against measurements, r²SCAN's electronic permittivity was typically 5% off (HSE06's 2%), at worst 31% high or 66% low, and the top frequency 3%. Across 120 crystals, r²SCAN's static permittivity was typically 4% off below 20, and 21% above. Our DFT code gives the electrons' response and force constants. A repeat uses VASP. Our own scripts take slopes where runs give only forces or Berry phases, impose symmetry and sum rules, find the modes, and apply Gonze and Lee's formulas.", "caveats": ["Those differ slightly, which adds to the error of any difference between the runs, and can by itself fail a check."]}, "notes": ["Our DFT code calculated the response to a field and the vibrations at Γ by perturbation theory in PBE0, for the relaxed crystal. The force constants come from a coarser k-mesh than usual, and are corrected by the change that r²SCAN shows between the two."], "values": {"electronic_permittivity": 8.24, "static_permittivity": 38.8, "refractive_index": 2.871, "birefringence": 0.09, "lowest_optical_vibration_at_Γ_in_cm⁻¹": 89, "highest_vibration_at_Γ_without_the_longitudinal_shift_in_cm⁻¹": 913, "highest_vibration_at_Γ_with_the_longitudinal_shift_in_cm⁻¹": 982}, "structure": {"cell": {"a": 3.867, "b": 10.246, "c": 10.277}, "sites": [["Ta", "4c", 0, 0.1965, 0.25], ["Ta", "8f", 0, 0.1336, 0.5598], ["N", "4c", 0, 0.7631, 0.25], ["N", "8f", 0, 0.0469, 0.1184], ["N", "8f", 0, 0.3072, 0.0742]], "relaxed_in": "PBE0", "starting_structure": "a measured one from the Crystallography Open Database"}, "notes_on_the_results": {"notes": ["Electronic permittivity ε∞, with the ions held: 8.23 along a, 8.51 along b and 7.99 along c, with a mean of 8.24. Well below the gap and above the vibrations, the mean gives a refractive index of 2.871, and the birefringence is 0.090.", "Born charges in e, as means over directions: Ta1 +7.32 (principal values +6.49, +6.92 and +8.56), Ta2 +6.72 (principal values +5.50, +6.84 and +7.81), N1 −4.26 (principal values −6.10, −4.06 and −2.62), N2 −4.01 (principal values −6.76, −4.18 and −1.08), N3 −4.24 (principal values −6.17, −3.56 and −3.00).", "Static permittivity, with the ions free and the cell held: 29.9 along a, 35.2 along b and 51.4 along c, with a mean of 38.8. Of the 30.6 that the ions add to the mean, 6.19 comes from the vibration at 329 cm⁻¹ (kinetic energy 91% N), 6.07 from that at 469 cm⁻¹ (94% N) and 5.83 from that at 285 cm⁻¹ (86% N and 14% Ta). The lowest vibration that adds 0.1 or more is at 91 cm⁻¹ (93% Ta), and adds 2.94. The polar vibrations' mean frequency, weighted by what each adds and taken over inverse squares, is 220 cm⁻¹.", "Optical vibrations at Γ, without the longitudinal shift, run from 89 to 913 cm⁻¹, and number 45. The lowest one's kinetic energy is 93% Ta, and the highest one's 100% N. With the field that a long polar wave brings, the highest frequency in any direction is 982 cm⁻¹."]}, "run_times": {"this_calculation": ["Our DFT code, PBE0 DFPT Γ-point phonons with their ground state (16 atoms, 24 k-points): 12 min on 16 vCPUs (Intel Xeon).", "Our DFT code, r²SCAN DFPT Γ-point phonons with their ground state, 2 runs (16 atoms): 19 s (80 k-points) and 28 s (24 k-points) on 16 vCPUs (AMD EPYC).", "Our DFT code, PBE0 single point (16 atoms, 24 k-points): 15 s on 16 vCPUs (Intel Xeon).", "Our DFT code, PBE0 DFPT permittivity and Born charges with their ground state (16 atoms, 24 k-points): 3.7 min on 16 vCPUs (AMD EPYC).", "Our DFT code, PBE0 DFPT permittivity and Born charges with their ground state (16 atoms, 96 k-points): 8.7 min on 32 vCPUs (AMD EPYC).", "Our DFT code, r²SCAN DFPT permittivity and Born charges with their ground state (16 atoms, 24 k-points): 22 s on 16 vCPUs (AMD EPYC).", "Our DFT code, r²SCAN DFPT permittivity and Born charges with their ground state (16 atoms, 80 k-points, further k-points of its own for the field's response): 52 s on 16 vCPUs (AMD EPYC).", "Together these used 9.4 vCPU-hours."]}}